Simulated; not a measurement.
{"formula": "Bi10Se3", "space_group": "R-3m", "property": "surface energy and work function", "of": {"face": "(0 0 0 1)", "terminations": ["Se, with Bi at 1.44 Å beneath it as cut", "Bi, with Bi at 1.67 Å, Bi at 4.24 Å, Bi at 5.91 Å, Bi at 8.48 Å, Bi at 10.14 Å and Bi at 12.72 Å beneath it as cut"]}, "method": {"name": "r²SCAN+rVV10 on a slab", "program": "dft", "known_error": "In our r²SCAN tests, work functions were 0.2 eV too low on average and up to 0.7 (37 faces of 16 crystals), and five elements' mean surface energies within 21% of measurement; compounds' are untested."}, "notes": ["The surface stress is rough: in our test on one face of a metal, it went from 0.8 to 1.9 N/m with the mesh and the thickness.", "Layers, chains or molecules can stay where the learned potential left them, with forces under the limit, so the outer atoms' moves are unsure.", "The cut breaks 18.0 Bi–Se (3.47 Å) bonds per nm², for the two new faces together.", "The slab's two sides differ, so its energy and stress are their means, and any pair of numbers is in the order of the terminations.", "The slab is bare and stoichiometric. A learned potential (PET-OMat) chose its cut and starting positions, from which r²SCAN+rVV10 relaxed it, with its middle held. A reconstruction may have been missed, and no other thickness was tried.", "The values leave out spin–orbit coupling."], "caution": "The crystal's structure or ground state is in some doubt; see the notes after the results.", "structure": {"cell": {"a": 4.392, "c": 76.649}, "sites": [["Bi", "6c", 0, 0, 0.0728], ["Bi", "6c", 0, 0, 0.1499], ["Bi", "6c", 0, 0, 0.2387], ["Bi", "6c", 0, 0, 0.3103], ["Bi", "6c", 0, 0, 0.4615], ["Se", "3a", 0, 0, 0], ["Se", "6c", 0, 0, 0.3752]], "relaxed_in": "r²SCAN+rVV10", "starting_structure": "a calculated one, made by putting other elements into a structure from the Materials Project or the Crystallography Open Database and relaxing it with the learned potential PET-OMat", "slab": {"atoms": 13, "thickness_A": 25.5, "surface_cell": {"a": 4.39, "b": 4.39, "gamma": 120.0}}}, "values": {"mean_surface_energy_J_per_m2": 0.26, "work_function_eV": [5.12, 4.01], "mean_tensile_surface_stress_averaged_over_directions_N_per_m": 0.7, "outer_atoms_move_out_from_slab_middle_A": [{"Se": 0.01}, {"Bi": 0.01}]}, "ground_state": {"method": "r²SCAN+rVV10", "program": "dft", "energy_above_hull_meV_per_atom": 8, "magnetic_order": "none"}, "notes_on_the_results": {"notes": ["Another cut of this face gives 0.27 J/m².", "The remaining notes are on the crystal's structure and ground state.", "The ground state's bands, in r²SCAN+rVV10, touch or overlap only slightly, and that functional can close a real gap.", "Spin–orbit coupling takes the ground state's density of states at the Fermi level from 0.07 to 0.11 per eV per atom."]}, "run_times": {"this_property": ["The learned potential PET-OMat, first guess at the structure, which DFT may not use (13 atoms): 7 s on 4 vCPUs (Intel Xeon).", "The learned potential PET-OMat, screening and relaxations of candidate slabs, 4 runs: from 66 s (at most 112 atoms, 1 face) to 4.8 min (at most 112 atoms, 15 faces) on 16 vCPUs, summing to 9.7 min.", "r²SCAN+rVV10 relaxation in a fixed cell, 2 runs (13 atoms, 81 k-points, cell with vacuum): 15 s (7 steps) and 22 s (5 steps) on 16 vCPUs (AMD EPYC).", "r²SCAN+rVV10 single point, 3 runs (13 atoms): from 24 s to 53 s (both of those: 169 k-points, cell with vacuum) on 4 vCPUs, summing to 2.0 min.", "r²SCAN+rVV10 relaxation in a fixed cell, 2 runs (39 atoms, 18 k-points, cell with vacuum, 7 steps): 2.1 min each on 16 vCPUs (AMD EPYC).", "r²SCAN+rVV10 single point, 4 runs: from 59 s (13 atoms, 702 k-points) to 1.8 min (39 atoms, 39 k-points, cell with vacuum) on 16 vCPUs, summing to 5.2 min.", "Together these used 5.4 vCPU-hours.", "These runs were for 4 cuts of its faces together."]}}